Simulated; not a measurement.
{"formula": "Ca2HfO4", "space_group": "Pbam", "property": "effective masses", "method": {"name": "r²SCAN without spin–orbit coupling or phonons, as the bare bands' conductivity masses, averaged over each edge's carriers at 300 K", "program": "The DFT code and BoltzTraP2 26.3.1", "known_error": "In our tests against HSE06 with spin–orbit coupling, r²SCAN's mean masses were 8% off for the electrons of 12 semiconductors and 13% off for the holes of nine, which were mostly too light."}, "notes": ["A carrier's mass is the harmonic mean over directions.", "The distance to the next band is the least at one k-point, among the states within 0.1 eV of the edge.", "The remaining notes are on the crystal's structure and ground state.", "The gap in r²SCAN is typically 20 to 30% too narrow, by our tests."], "caution": "The crystal's structure or ground state is in some doubt; see the notes after the results.", "structure": {"cell": {"a": 5.709, "b": 9.847, "c": 3.263}, "sites": [["Ca", "4g", 0.0669, 0.3195, 0], ["Hf", "2b", 0, 0, 0.5], ["O", "4g", 0.2278, 0.0445, 0], ["O", "4h", 0.138, 0.8066, 0.5]], "relaxed_in": "r²SCAN", "starting_structure": "a calculated one from the Materials Project"}, "values": {"electron_mass_mₑ": 0.72, "electron_masses_by_direction_mₑ": {"along c": 0.46, "along a": 0.84, "along b": 1.2}, "electron_density_of_states_mass_mₑ": 0.76, "effective_density_of_conduction_states_at_300_K_per_cm3": 1.6e+19, "conduction_bottom_at": "Γ", "distance_to_the_next_conduction_band_eV": 0.32, "hole_mass_mₑ": 2.7, "hole_masses_by_direction_mₑ": {"along b": 2.0, "along c": 2.5, "along a": 5.2}, "hole_density_of_states_mass_mₑ": 3.4, "effective_density_of_valence_states_at_300_K_per_cm3": 1.6e+20, "valence_top_at": "Γ", "distance_to_the_next_valence_band_eV": 0.02}, "ground_state": {"method": "r²SCAN", "program": "dft", "energy_above_hull_meV_per_atom": 3, "magnetic_order": "none"}, "notes_on_the_results": {"notes": ["The remaining notes are on the crystal's structure and ground state.", "Learned potentials relaxed some other structures of this formula and put them higher, and DFT didn't calculate them, so one may still be lower."]}, "run_times": {"this_property": ["r²SCAN single point with band energies, 2 runs (14 atoms, 60 k-points): 8 s (bands at 60 k-points) and 43 s (bands at 254 k-points) on 4 vCPUs.", "r²SCAN single point with band energies, 2 runs (14 atoms, 60 k-points): 13 s (bands at 320 k-points) and 17 s (bands at 204 k-points) on 16 vCPUs.", "r²SCAN single point with band energies, 2 runs (14 atoms, 60 k-points): 3 s (bands at 93 k-points) and 4 s (bands at 320 k-points) on one H100 GPU.", "BoltzTraP2, band interpolation and Boltzmann transport (14 atoms, 6 bands, 587 irreducible k-points): 20 s on 4 vCPUs (Intel Xeon).", "Together these used 13 vCPU-minutes and 7 s of an H100."]}}